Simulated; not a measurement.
{"formula": "P3N5", "space_group": "C2/c", "property": "band gap under pressure", "method": {"name": "r²SCAN, from cells of slightly less and more volume with the shape and atoms relaxed, at 0 K", "program": "dft", "known_error": "In our tests of r²SCAN on nine mostly stiff crystals without moments, the gap's dE/d ln V was on average 1.0 eV from the measured one and its dE/dP 7 meV per GPa, though a soft crystal's error per GPa can be many times that."}, "notes": ["The remaining notes are on the crystal's structure and ground state.", "A measured crystal that otherwise matches it is reported with a distortion to a lower symmetry, which the calculated one lacks.", "The gap in r²SCAN is typically 20 to 30% too narrow, by our tests."], "caution": "Some of these results are doubtful; see the notes after them.", "values": {"gap_slope_with_pressure_meV_per_GPa": null, "gap_slope_with_log_volume_eV": null, "least_direct_gap_slope_with_log_volume_eV": -4.32, "hydrostatic_bulk_modulus_GPa": 150}, "measured": ["Measured on P3N5 (Imm2): bulk modulus 116 GPa (powder, synchrotron XRD in a diamond anvil cell to 32.6 GPa).", "Measured on P3N5 (Imm2): bulk modulus 130.3 GPa (powder, high-pressure XRD)."], "structure": {"cell": {"a": 8.132, "b": 5.862, "c": 9.183, "beta": 115.73}, "sites": [["P", "4e", 0, 0.4825, 0.25], ["P", "8f", 0.134, 0.2041, 0.0551], ["N", "4a", 0, 0, 0], ["N", "8f", 0.1315, 0.3612, 0.1914], ["N", "8f", 0.1448, 0.3554, 0.9001]], "relaxed_in": "r²SCAN", "starting_structure": "a measured one from the Crystallography Open Database"}, "ground_state": {"method": "r²SCAN", "program": "dft", "energy_above_hull_meV_per_atom": 0, "band_gap_eV": 4.15, "magnetic_order": "none"}, "notes_on_the_results": {"notes": ["With 2% less and more volume (steps of 0.02 in ln V), and the shape and atoms relaxed, the pressure changes by +2.99 and −3.00 GPa, which is a bulk modulus of 150 GPa. Each 1% of volume changes a by 0.28%, b by 0.37% and c by 0.25%, and the angles too.", "The r²SCAN gap changes by +41 meV when squeezed and by −50 meV when stretched. Those make no single slope. The squeezed side alone gives a dE/d ln V of −2.07 eV and the stretched side −2.48, and neither counts as a result.", "The least direct gap changes by +85 meV when squeezed and by −88 meV when stretched, so its dE/d ln V is −4.32 eV and its dE/dP is 28.9 meV per GPa.", "The remaining notes are on the crystal's structure and ground state.", "The crystal's relaxation began in space group Cc with 16 atoms in the primitive cell, and ended within 0.03 Å of the higher symmetry of space group C2/c."]}, "run_times": {"this_property": ["r²SCAN relaxation in a fixed cell, 7 runs (16 atoms, 192 k-points): from 10 s (1 step) to 61 s (6 steps) on 16 vCPUs, summing to 3.8 min.", "r²SCAN single point with band energies, 3 runs (16 atoms, bands at 47 k-points): from 8 s (50 k-points) to 9 s (48 k-points) on 4 vCPUs (AMD EPYC), summing to 25 s.", "Together these used 62 vCPU-minutes."]}}